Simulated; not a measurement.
{"formula": "Ga2Te2Se", "space_group": "Cc", "property": "orbital make-up of the electronic states", "method": {"name": "r²SCAN+rVV10, with Löwdin's projections of the states", "program": "our DFT code", "known_error": "In our tests on 61 crystals, our DFT code and VASP agreed within 0.05 eV on a centre and 1 point on a share nine times in ten, but another choice of orbitals often changes a share by 10 to 60% of itself, and typically moves a centre by 0.1 eV, or by 0.3 for an early metal's d and 0.7 for a metal's p."}, "notes": ["Our DFT code projects the states on free atoms' orbitals, made orthogonal by Löwdin's method, and our own script averages over energy, so counts and shares are approximate.", "A shell's centre is the mean energy of the middle 80% of its filled states, over all its element's atoms, and its marks are the means around their 10% and 90% points. Its count includes its share of the bonds, so a formally empty shell has one too.", "Energies are from the valence-band top, and states are counted down to −17 eV. A shell may have gaps between its marks, so its centre is a mean and needn't be a level. Weight in a distant band can pull a mark far out, and the centre too.", "The shares of the highest filled and the lowest empty state are means over any states that are degenerate with them. Those within 0.3 eV can differ, since a flatter band nearby can outweigh that state.", "The rest of the states lies in shells that aren't named, such as most elements' outer s, or in no orbital, as between the atoms.", "These states are calculated without spin–orbit coupling, which would split Se 4p and Te 5p.", "The remaining notes are on the crystal's structure and ground state.", "Without spin–orbit coupling, a narrow gap in r²SCAN+rVV10 of a compound of Sb, Te, Hg or Tl can be too wide as well as too narrow."], "values": {"filled_shells": {"Ga 4s": {"electrons_per_atom": 1.1, "centre_eV": -7.54, "lower_mark_eV": -12.8, "upper_mark_eV": -4.5}, "Ga 4p": {"electrons_per_atom": 1.8, "centre_eV": null, "lower_mark_eV": null, "upper_mark_eV": -2.0}, "Te 5s": {"electrons_per_atom": 1.7, "centre_eV": -11.23, "lower_mark_eV": -12.5, "upper_mark_eV": -5.9}, "Te 5p": {"electrons_per_atom": 4.2, "centre_eV": -2.82, "lower_mark_eV": -6.1, "upper_mark_eV": -0.8}, "Se 4p": {"electrons_per_atom": 4.4, "centre_eV": -3.69, "lower_mark_eV": -6.8, "upper_mark_eV": -1.7}}, "shares_within_0.3_eV_of_the_valence_band_top_percent": {"Te 5p": 83, "Se 4p": 7, "Ga 4p": 5, "Ga 4s": 2, "Te 5s": 1, "the rest": 2}, "shares_within_0.3_eV_of_the_conduction_band_bottom_percent": {"Ga 4s": 31, "Te 5p": 26, "Ga 4p": 20, "Se 4p": 9, "Te 5s": 2, "the rest": 12}, "shares_of_the_highest_filled_state_percent": {"Te 5p": 83, "Se 4p": 8, "Ga 4p": 4, "Ga 4s": 2, "Te 5s": 1, "the rest": 2}, "shares_of_the_lowest_empty_state_percent": {"Ga 4s": 42, "Te 5p": 22, "Ga 4p": 10, "Se 4p": 8, "Te 5s": 6, "the rest": 12}}, "structure": {"cell": {"a": 12.319, "b": 7.003, "c": 7.669, "beta": 119.77}, "sites": [["Ga", "4a", 0, 0.078, 0], ["Ga", "4a", 0.1539, 0.4163, 0.4777], ["Te", "4a", 0.2122, 0.0864, 0.6356], ["Te", "4a", 0.3609, 0.3778, 0.1048], ["Se", "4a", 0.0268, 0.4186, 0.1053]], "relaxed_in": "r²SCAN+rVV10", "starting_structure": "a calculated one from the Open Quantum Materials Database"}, "ground_state": {"method": "r²SCAN+rVV10", "program": "our DFT code", "energy_above_hull_meV_per_atom": 35, "magnetic_order": "none"}, "notes_on_the_results": {"notes": ["Part of Ga 4p lies far down, among the s bands, which pull its lower mark down to −12.8 eV, and can pull its centre too, which comes out at −5.45 eV, so neither is given as a value.", "The remaining notes are on the crystal's structure and ground state.", "Another structure of this formula, one from OQMD in space group Cc too but with its atoms arranged differently, lies 20 meV per atom below the crystal."]}, "run_times": {"this_property": ["Our DFT code, r²SCAN+rVV10 single point with density of states (10 atoms, 180 k-points, 1,089-point k-mesh for the density of states): 73 s on 16 vCPUs (AMD EPYC)."]}}